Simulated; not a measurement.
{"formula": "Pd3AuSb6Te2", "space_group": "R-3", "property": "relaxed structure and formation energy", "method": {"name": "r²SCAN", "program": "dft", "known_error": "On compounds other than oxides and halides in our tests, it missed measured formation enthalpies by 0.06 eV per atom and volumes by 1.6% on average. Its competing phases and elements may have used any of our builds. Put on one zero, their energies agreed within 0.13 meV per atom in nine of ten, but about one magnetic run in fifty ended in another state."}, "notes": ["A learned potential took the relaxation's first steps, and DFT finished it. No distortion of lower symmetry was looked for, except any that an order of spins or orbitals brings, so the crystal may be unstable against one.", "The values with spin–orbit coupling rest on a further run, with no atom moved. All the others leave it out.", "The hull is built from a list of measured and predicted phases of these elements, in the same method. Most of those were relaxed by a learned potential and then loosely by DFT, which in a few left the potential's cell as it was.", "In our tests the cohesive energies of 22 transition metals missed by 0.4 eV per atom on average, and a compound carries its elements' errors in proportion.", "The states at the Fermi level are averaged over about 0.1 eV.", "Our list of phases has no other structure of this formula, so none was compared."], "values": {"formation_energy_eV_per_atom": -0.253, "energy_above_hull_meV_per_atom": 46, "cohesive_energy_eV_per_atom": 3.21, "band_gap_eV": 0.0, "states_at_fermi_level_per_eV_per_atom": 0.46, "unenhanced_sommerfeld_coefficient_mJ_per_K2_per_mol_of_atoms": 1.09, "density_g_per_cm3": 8.65, "volume_Å3_per_atom": 24.02, "magnetic_order": "none", "formation_energy_with_spin_orbit_eV_per_atom": -0.254, "band_gap_with_spin_orbit_eV": 0.0, "states_at_fermi_level_with_spin_orbit_per_eV_per_atom": 0.46, "dimensions_of_bonding": 3, "is_polar": false, "nearest_neighbours_Å": {"Pd–Sb": 2.71, "Pd–Te": 2.73, "Au–Sb": 2.78}, "neighbours": {"Pd": "4 Sb (2 at 2.71 and 2 at 2.72 Å) and 2 Te at 2.73 Å", "Au": "6 Sb at 2.78 Å [octahedron, angles 85 to 95°]", "Sb": "2 Pd at 2.71 and 2.72 Å, 1 Au at 2.78 Å, 1 Sb at 2.86 Å and 2 Te at 3.63 and 3.70 Å [2 more Te at 4.00 to 4.05 Å]", "Te": "3 Pd at 2.73 Å, 1 Te at 3.02 Å and 6 Sb (3 at 3.63 and 3 at 3.70 Å)"}, "lowest_mixture_of_other_formulas": [{"formula": "PdSb2", "space_group": "Pa-3", "share_of_atoms": 0.5, "formation_energy_eV_per_atom": -0.344, "structure_is_from": "the Materials Project"}, {"formula": "AuSbTe", "space_group": "C2/c", "share_of_atoms": 0.25, "formation_energy_eV_per_atom": -0.135, "structure_is_from": "OQMD"}, {"formula": "PdSbTe", "space_group": "P2_13", "share_of_atoms": 0.25, "formation_energy_eV_per_atom": -0.373, "structure_is_from": "the Materials Project"}], "energy_above_that_mixture_meV_per_atom": 46}, "structure": {"cell": {"a": 9.352, "c": 11.415}, "sites": [["Pd", "9d", 0.5, 0, 0.5], ["Au", "3b", 0, 0, 0.5], ["Sb", "18f", 0.0004, 0.2543, 0.627], ["Te", "6c", 0, 0, 0.1323]], "relaxed_in": "r²SCAN", "before_relaxation": {"source": "a calculated one, made by putting other elements into a structure from the Materials Project or the Crystallography Open Database and relaxing it with the learned potential PET-OMat", "space_group": "R-3", "cell": {"a": 9.378, "c": 11.556}, "sites": [["Pd", "9d", 0.5, 0, 0.5], ["Au", "3b", 0, 0, 0.5], ["Sb", "18f", 0.0019, 0.2555, 0.6271], ["Te", "6c", 0, 0, 0.132]]}}, "notes_on_the_results": {"notes": ["The formation energy is relative to fcc Pd (ferromagnetic in r²SCAN, unlike the real metal; the moments lower that metal by about 10 meV per Pd atom), fcc Au, rhombohedral Sb and trigonal Te.", "No lower state came from starting with parallel or opposed spins."]}, "run_times": {"relaxation_and_ground_state": ["r²SCAN single point, 6 runs (12 atoms): from 14 s (32 k-points, spin-polarised) to 34 s (324 k-points) on 4 vCPUs, summing to 2.6 min.", "r²SCAN single point, 4 runs (spin-polarised, light settings): from 7 s (12 atoms, 108 k-points) to 40 s (24 atoms, 4×4×4 k-mesh) on 16 vCPUs, summing to 76 s.", "r²SCAN relaxation (12 atoms, 128 k-points, 6 steps): 4 s on one H100 GPU.", "r²SCAN single point with band energies (12 atoms, 196 k-points, bands at 136 k-points): 39 s on 4 vCPUs (AMD EPYC 9R45).", "r²SCAN single point with density of states (12 atoms, 81 k-points, 648-point k-mesh for the density of states): 15 s on 16 vCPUs (AMD EPYC).", "r²SCAN+SOC single point with density of states (12 atoms, 81 k-points, 648-point k-mesh for the density of states): 77 s on 16 vCPUs (AMD EPYC).", "Together these used 58 vCPU-minutes and 4 s of an H100."]}}